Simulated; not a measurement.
{"formula": "K2SnF4", "space_group": "Fdd2", "property": "band gap", "method": {"name": "HSE06, without phonons or spin–orbit coupling, but for the values that name the coupling", "program": "dft"}, "notes": ["HSE06's band edges were sought on its k-mesh, at points where the ground state's bands lie at or near their edges, and where its own levels pointed to a narrower gap. So a place that symmetry doesn't fix is usually taken from those bands, and is only rough.", "The change that spin–orbit coupling makes to the gap is from HSE06 made self-consistent with it.", "Coordinates of k are in the reciprocal axes of the conventional cell."], "structure": {"cell": {"a": 12.286, "b": 14.219, "c": 6.543}, "sites": [["K", "16b", 0.0581, 0.2186, 0], ["Sn", "8a", 0, 0, 0.3107], ["F", "16b", 0.0761, 0.3622, 0.7491], ["F", "16b", 0.1065, 0.0426, 0.0779]], "relaxed_in": "r²SCAN", "starting_structure": "a calculated one from the Alexandria database"}, "values": {"band_gap_eV": 4.41, "gap_type": "indirect", "valence_top_at": "Γ", "conduction_bottom_at": "near k = (1, 1, 0.07)", "least_direct_gap_eV": 4.89, "least_direct_gap_at": "near k = (0.28, 0.08, 0.43)", "band_gap_with_spin_orbit_eV": 4.4, "least_direct_gap_with_spin_orbit_eV": 4.86}, "ground_state": {"method": "r²SCAN", "program": "dft", "energy_above_hull_meV_per_atom": 58, "band_gap_eV": 3.75, "band_gap_with_spin_orbit_eV": 3.74, "magnetic_order": "none"}, "notes_on_the_results": {"on_the_method": {"known_error": "In our tests on ten ionic halides to which it gave 4 to 6 eV, HSE06 was 1.1 to 2.6 eV narrower than the measured band gap."}}, "run_times": {"this_property": ["HSE06 single point with band energies, 2 runs (14 atoms, 3×3×3 k-mesh): 25 s (bands at 2 k-points) and 29 s (bands at 7 k-points) on 16 vCPUs (Intel Xeon).", "HSE06+SOC single point with band energies (14 atoms, 3×3×3 k-mesh, bands at 2 k-points): 4.0 min on 16 vCPUs (Intel Xeon).", "Together these used 79 vCPU-minutes."]}}